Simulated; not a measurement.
{"kind": "the pinning of a ferroelectric domain wall by a point defect", "material": "HfO₂", "phase": "the polar orthorhombic phase (Pca2₁), with its long axis a, its polar and spacer layers of oxygen stacked along b, and its polar axis c. Its non-polar parent is taken as the cubic fluorite", "condition": "on its own relaxed lattice", "wall": "180° wall on (100), with the tetragonal pattern kept and the polar layers in register", "domains": "B is A under the operation (−a,b,−c) about a cation's site of the cubic fluorite. The tetragonal pattern is the oxygen columns' alternating shift along a.", "route": "As the wall moves, each oxygen stays within its own tetrahedron of cations.", "defect": "Ce in place of Hf, neutral", "site": "at (0, 0, 0) of the non-polar parent's cell", "method": "Plane-wave PAW DFT at 0 K, with no applied field and no zero-point energy, in our DFT code, whose builds are named with the runs below. The main method is r²SCAN+rVV10, on whose forces the structures were relaxed. The periodic cell has 192 sites and two walls, and is 42 Å long. Its vectors are held at the clean cell's, midway through a step. The defect repeats every 7.1 Å along the wall, one to 51 Å², and every energy is for that area. One wall was put at 6 places, 2.6 Å apart. At each, the defect began on its own site, wherever the switching had carried that, and its diffusion wasn't searched. Deep in a domain the defect lies 11.8 Å or more from either wall. Each time DFT relaxed it, the learned potential PET-MAD then relaxed 11 shaken copies, and DFT tried the lowest other forms that it found, and those from the wall's other places, if any. PET-MAD also relaxed up to 10 starts each time with one nearby oxygen moved by about 1 Å. DFT tried up to three low forms from those, and any like forms from the other places, short of a hop, which lowered none of the structures. A wall's stated distance leaves out any slide or lean of under a fifth of a step. At its lowest place, the host's moves and any empty site count from a clean cell whose wall lies only about there, which can shift them by 0.1 Å or more. A climbing elastic band joins each place to the next. It began on the clean wall's path, and on another too where PET-MAD found a lower one from other orders of the moving rows. The values in r²SCAN, PBEsol, LDA and HSE06 are single points on the main method's structures, stretched to each one's own lattice, which tend to agree better than separate relaxations would. Our DFT code's energies are on a shifted 2×2×1 k-mesh, at a cutoff of 540 eV (510 in HSE06). Its search for lower electronic states was on for each of those points, which were closed shells, without spin.", "numerical_checks": "For 55 cases in AlN, GaN and ZnO, a cell of 1.5 or 2 times the area, with longer columns, changed 54 bindings by 0.012 eV on average (7% of their mean size, and 0.15 eV at most, though some under 0.04 eV rose by half or more), and one by 0.22 eV, or 46% (GaN's N vacancy with a charge of +3, which took another form in the wider cell). But the barrier through the defect, less the clean wall's, fell in 46 of the 47 that have one, on average by about 100% of its mean size, and in nine enough to change its sign. For three defects in PbTiO₃, at 2.25 times the area, those two changes were 27% and 87%. For six at HfO₂'s Pbca wall, at twice the area, they were 7% and 104%, and for a charged vacancy the second changed sign. At another of HfO₂'s (010) walls three bindings fell by 8 to 38%, most for a charged vacancy that had held the wall partway through a step. So barriers, and such bindings, hold only for the cell that is named. Other walls of fluorites, and the niobates, hadn't been compared so. In 16 cases VASP's bindings on the same structures differed by 4% on average. Three times as many shaken copies changed none of 15 defects in AlN, HfO₂ and PbTiO₃ by over 1 meV, but shakes can miss a lower form altogether. Only fluorites can have had such starts, and the method says if they did. ", "series": ["The 180° wall on (100), with the tetragonal pattern kept and the polar layers in register, moving so that each oxygen stays within its own tetrahedron of cations, in HfO₂, on its own relaxed lattice, with a defect at (0, 0, 0) of the non-polar parent's cell, in a supercell of 192 sites, changing the defect", "The 180° wall on (100), with the tetragonal pattern kept and the polar layers in register, moving so that each oxygen stays within its own tetrahedron of cations, with Ce in place of a cation, neutral, at (0, 0, 0) of the non-polar parent's cell, in a supercell of 192 sites, changing the crystal"], "lab_check": "No measured wall energy, barrier or binding energy was found for HfO₂ or ZrO₂, so these values are unchecked. Of the first twelve 180° walls calculated in Hf₀.₅Zr₀.₅O₂, the main method's lowest is the one that is locally Pbca, which is the one that has been imaged (PMC8814215). That is a weak test, since earlier calculations agree. A preprint's line scans find more La at two of HfO₂'s walls than in the domains (arXiv:2603.15041), and our mark, set beforehand, was that La paired with a vacancy binds by over 0.05 eV at more than half of the walls. It does so at four of the six that were calculated, one of them by only 0.07 eV, and the other two give no binding, since the vacancy hops. That too is weak, as it tests only a sign, and our rule for telling a hop was settled after those runs.", "doubts": ["A free wall's step shifts one domain by 0.7 Å against the other. The fixed cell hinders that, which favours places midway through a step.", "Some of these results are doubtful; see the notes after them."], "frame": "The wall lies in the xy plane, with the domain A above it and B below, and a step moves it upwards, so that B grows. From the non-polar parent, A's cations are shifted against its anions towards +x, and B's towards −x, and at a 90° wall both towards +z as well. A row is a line of atoms along x.", "meanings": "The binding energy is how far the lowest of the wall's places lies below the defect deep in the domain that it prefers. It's about zero or negative for a defect that repels the wall. The highest climb is the largest rise from any place to a later one as the wall passes, where steps beyond those calculated are taken to have the clean barrier.", "binding_energy_eV": {"r²SCAN+rVV10": 0.105, "r²SCAN": 0.102, "PBEsol": 0.097, "LDA": 0.106, "HSE06": 0.09}, "energy_deep_in_B_less_that_deep_in_A_eV": {"r²SCAN+rVV10": 0.004, "r²SCAN": 0.005, "PBEsol": 0.004, "LDA": 0.003, "HSE06": 0.004}, "clean_wall's_barrier_eV": {"r²SCAN+rVV10": 0.308, "r²SCAN": 0.321, "PBEsol": 0.321, "LDA": 0.316, "HSE06": 0.337}, "barrier_of_the_step_through_the_defect_upwards_and_downwards_eV": {"r²SCAN+rVV10": [0.07, 0.071], "r²SCAN": [0.063, 0.064], "PBEsol": [0.079, 0.081], "LDA": [0.084, 0.087], "HSE06": [0.082, 0.081]}, "highest_climb_to_pass_the_defect_upwards_and_downwards_eV": {"r²SCAN+rVV10": [0.418, 0.413], "r²SCAN": [0.428, 0.423], "PBEsol": [0.422, 0.418], "LDA": [0.425, 0.422], "HSE06": [0.431, 0.427]}, "agreement": "The methods agree on the sign of the defect's binding energy to the wall, and span 15% of the largest value. The methods agree on the sign of the barrier of the step through the defect, as the mean of its two directions, less the clean wall's, and span 11% of the largest value. The methods agree on the sign of the highest climb to pass the defect, in the harder direction, less the clean wall's barrier, and span 14% of the largest value.", "as_the_wall_passes": {"states": ["defect deep in A", "wall 6.6 Å below the defect", "top of band 1", "wall 3.9 Å below the defect", "top of band 2", "wall 1.3 Å below the defect", "top of band 3", "wall 1.3 Å above the defect", "top of band 4", "wall 3.9 Å above the defect", "top of band 5", "wall 6.5 Å above the defect", "defect deep in B"], "energies_eV": {"r²SCAN+rVV10": [0.0, -0.027, 0.278, -0.105, 0.173, 0.031, 0.101, 0.03, 0.172, -0.104, 0.277, -0.027, 0.004], "r²SCAN": [0.0, -0.025, 0.291, -0.101, 0.201, 0.045, 0.108, 0.044, 0.199, -0.102, 0.289, -0.027, 0.005], "PBEsol": [0.0, -0.025, 0.292, -0.097, 0.186, 0.027, 0.106, 0.026, 0.187, -0.096, 0.291, -0.025, 0.004], "LDA": [0.0, -0.027, 0.285, -0.106, 0.156, 0.009, 0.094, 0.006, 0.157, -0.103, 0.285, -0.026, 0.003], "HSE06": [0.0, -0.022, 0.308, -0.089, 0.225, 0.038, 0.12, 0.038, 0.223, -0.09, 0.306, -0.026, 0.004]}}, "in_r²SCAN+rVV10": {"clean_wall_energy_mJ_per_m2": 276, "single_domain": {"lattice_Å": {"a": 5.231, "b": 5.018, "c": 5.043}, "change_of_polarisation_as_the_wall_passes_by_Berry_phases_µC_per_cm2": 108.0}, "deep_in_A": {"Ce in place of Hf": {"distances_to_the_nearest_counter_ions_Å": [2.11, 2.21, 2.24, 2.27, 2.33, 2.34, 2.39, 3.04], "Bader_charge": 2.41}, "furthest_move_of_a_host_atom": "O, by 0.20 Å"}, "deep_in_B": {"Ce in place of Hf": {"distances_to_the_nearest_counter_ions_Å": [2.11, 2.21, 2.24, 2.27, 2.33, 2.34, 2.39, 3.04], "Bader_charge": 2.41}, "furthest_move_of_a_host_atom": "O, by 0.20 Å"}, "at_the_lowest_of_the_wall's_places": {"Ce in place of Hf": {"distances_to_the_nearest_counter_ions_Å": [2.13, 2.21, 2.24, 2.25, 2.36, 2.37, 2.4, 2.81], "Bader_charge": 2.41}, "furthest_move_of_a_host_atom": "O, by 0.21 Å"}}, "from_the_last_filled_level_to_the_first_empty_one_on_the_k-mesh_deep_in_A_deep_in_B_and_at_the_lowest_place_eV": {"r²SCAN+rVV10": [2.39, 2.4, 2.4], "HSE06": [3.97, 3.98, 3.97], "with_the_walls_and_no_defect": {"r²SCAN+rVV10": 4.85, "HSE06": 6.02}}, "structure_in_r²SCAN+rVV10": {"about": "The atoms within 3.9 Å of the defect at the lowest of the wall's places, in Å from it.", "atoms": ["Ce 0.000 0.000 0.000", "O 0.908 -1.687 -0.922", "O -1.249 1.171 -1.397", "O 0.797 -0.919 1.876", "O -1.946 -0.901 0.673", "O 1.336 1.541 1.182", "O -1.252 1.500 1.338", "O 1.347 1.128 -1.636", "O -1.517 -1.434 -1.874", "O 3.244 -0.852 0.607", "Hf -2.423 2.459 -0.261", "Hf -2.525 0.131 2.388", "Hf 2.585 0.147 2.371", "Hf 2.542 2.424 -0.282", "Hf 0.018 2.457 -2.616", "O 0.769 3.409 -0.819", "Hf -2.501 -2.593 -0.282", "Hf 0.038 2.458 2.710", "Hf 2.620 -2.559 -0.261", "Hf 0.054 -2.664 -2.593", "Hf 0.030 -2.579 2.715", "Hf -2.418 0.085 -2.923"]}, "notes_on_the_results": {"doubts": ["The clean barrier in this cell is 12% below that of the same wall in its narrowest cell, for equal areas."]}, "run_times": ["r²SCAN+rVV10 relaxation of the unit cell in our DFT code, with starts or steps proposed by the learned potential PET-MAD, and its Berry phases (12 atoms): 73 s on 8 vCPUs (AMD EPYC).", "r²SCAN+rVV10 relaxations and elastic bands of a clean wall in our DFT code, with starts or steps proposed by the learned potential PET-MAD (96 atoms): 3,454 s on 8 vCPUs (AMD EPYC).", "r²SCAN+rVV10 single points in our DFT code, with a search for lower electronic states (96 atoms): 697 s on 8 vCPUs (AMD EPYC).", "r²SCAN+rVV10 relaxations and elastic bands of the clean wall in the defect's cell, in our DFT code, with starts or steps proposed by the learned potential PET-MAD (192 atoms): 2,606 s on 32 vCPUs (AMD EPYC).", "r²SCAN+rVV10 relaxations of the defect with the wall at one place, in our DFT code, with starts or steps proposed by the learned potential PET-MAD, 8 runs (192 atoms): 259 to 932 s each on 16 vCPUs (AMD EPYC, Intel Xeon).", "r²SCAN+rVV10 relaxations in our DFT code, where the defect's forms at the wall's places differed, from each other's: 8 s on 16 vCPUs (Intel Xeon).", "a search by the learned potential PET-MAD for forms of the defect with one anion moved far, and r²SCAN+rVV10 relaxations in our DFT code of any low ones, 8 runs: 98 to 181 s each on 16 vCPUs (AMD EPYC, Intel Xeon).", "r²SCAN+rVV10 elastic bands of one step of the wall, in our DFT code, with starts or steps proposed by the learned potential PET-MAD, 5 runs (192 atoms): 2,204 to 8,772 s each on 16 vCPUs (Intel Xeon).", "r²SCAN+rVV10 single points in our DFT code, with a search for lower electronic states, 2 runs (192 atoms): 1,169 to 3,534 s each on 16 vCPUs (AMD EPYC).", "r²SCAN relaxation of the unit cell in our DFT code, with starts or steps proposed by the learned potential PET-MAD, and its Berry phases (12 atoms): 61 s on 8 vCPUs (AMD EPYC).", "r²SCAN single points in our DFT code, with a search for lower electronic states, 2 runs (192 atoms): 1,146 to 3,492 s each on 16 vCPUs (AMD EPYC).", "PBEsol relaxation of the unit cell in our DFT code, with starts or steps proposed by the learned potential PET-MAD, and its Berry phases (12 atoms): 63 s on 8 vCPUs (AMD EPYC).", "PBEsol single points in our DFT code, with a search for lower electronic states, 2 runs (192 atoms): 296 to 2,631 s each on 16 vCPUs (AMD EPYC).", "LDA relaxation of the unit cell in our DFT code, with starts or steps proposed by the learned potential PET-MAD, and its Berry phases (12 atoms): 55 s on 8 vCPUs (AMD EPYC).", "LDA single points in our DFT code, with a search for lower electronic states, 2 runs (192 atoms): 282 to 2,213 s each on 16 vCPUs (AMD EPYC).", "HSE06 relaxation of the unit cell in our DFT code, with starts or steps proposed by the learned potential PET-MAD (12 atoms): 63 s on 8 vCPUs (AMD EPYC).", "HSE06 single points in our DFT code, with a search for lower electronic states, 2 runs (192 atoms): 195 to 519 s each on one H100."]}